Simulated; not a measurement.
{"formula": "BaCaAg2P2", "space_group": "P-3m1", "property": "orbital make-up of the electronic states", "method": {"name": "r²SCAN, with Löwdin's projections of the states", "program": "our DFT code", "known_error": "In our tests on 61 crystals, our DFT code and VASP agreed within 0.05 eV on a centre and 1 point on a share nine times in ten, but another choice of orbitals often changes a share by 10 to 60% of itself, and typically moves a centre by 0.1 eV, or by 0.3 for an early metal's d and 0.7 for a metal's p."}, "notes": ["Our DFT code projects the states on free atoms' orbitals, made orthogonal by Löwdin's method, and our own script averages over energy, so counts and shares are approximate.", "A shell's centre is the mean energy of the middle 80% of its filled states, over all its element's atoms, and its marks are the means around their 10% and 90% points. Its count includes its share of the bonds, so a formally empty shell has one too.", "Energies are from the valence-band top, and states are counted down to −12 eV, or −17 for Ba 5p and P 3p. A shell may have gaps between its marks, so its centre is a mean and needn't be a level. Weight in a distant band can pull a mark far out, and the centre too.", "The shares of the highest filled and the lowest empty state are means over any states that are degenerate with them. Those within 0.3 eV can differ, since a flatter band nearby can outweigh that state.", "The rest of the states lies in shells that aren't named, such as most elements' outer s, or in no orbital, as between the atoms. Most metals' empty p shells aren't projected on, so their neighbours' counts and shares take in part of that weight.", "The empty d shells of Ba and Ca are projected on for the shares, and not for the counts.", "The d shells of Ba and Ca are wide enough to take in part of the neighbours' states, so their weight in the filled states can be too high.", "These states are calculated without spin–orbit coupling, which would split Ba 5p."], "caution": "The crystal's structure or ground state is in some doubt; see the notes after the results.", "values": {"filled_shells": {"Ba 5p": {"electrons_per_atom": 6.0, "centre_eV": -14.05, "lower_mark_eV": -14.3, "upper_mark_eV": -13.3}, "Ag 4d": {"electrons_per_atom": 9.8, "centre_eV": -5.52, "lower_mark_eV": -6.1, "upper_mark_eV": -4.2}, "P 3p": {"electrons_per_atom": 4.7, "centre_eV": -2.84, "lower_mark_eV": -5.9, "upper_mark_eV": -1.4}}, "shares_within_0.3_eV_of_the_valence_band_top_percent": {"P 3p": 70, "Ag 4d": 17, "Ba 5d": 4, "Ca 3d": 3, "the rest": 6}, "shares_within_0.3_eV_of_the_conduction_band_bottom_percent": {"Ba 5d": 68, "P 3p": 9, "Ca 3d": 5, "Ag 4d": 4, "the rest": 15}, "shares_of_the_highest_filled_state_percent": {"P 3p": 77, "Ag 4d": 17, "the rest": 6}, "shares_of_the_lowest_empty_state_percent": {"Ba 5d": 77, "P 3p": 7, "Ag 4d": 2, "the rest": 14}}, "structure": {"cell": {"a": 4.416, "c": 8.282}, "sites": [["Ba", "1a", 0, 0, 0], ["Ca", "1b", 0, 0, 0.5], ["Ag", "2d", "1/3", "2/3", 0.2839], ["P", "2d", "1/3", "2/3", 0.7288]], "relaxed_in": "r²SCAN", "starting_structure": "a calculated one from the Alexandria database"}, "ground_state": {"method": "r²SCAN", "program": "our DFT code", "energy_above_hull_meV_per_atom": 11, "magnetic_order": "none"}, "notes_on_the_results": {"notes": ["The highest energy at which Ba 5p holds most of the states is −13.79 eV, and the next band begins 2.35 eV above that.", "The remaining notes are on the crystal's structure and ground state.", "In r²SCAN, a gap as narrow as this crystal's is often half the real one, or less."]}, "run_times": {"this_property": ["Our DFT code, r²SCAN single point with density of states, 2 runs (6 atoms, 256 k-points, 1,575-point k-mesh for the density of states): 7 to 9 s each on 16 vCPUs (AMD EPYC).", "Of these, the runs added for the analysis of the shells (methods run: r²SCAN) used 1.9 vCPU-minutes.", "Of these, the runs added for the analysis of the band edges (methods run: r²SCAN) used 2.4 vCPU-minutes.", "A calculation may also rest on runs that weren't added for it."]}}